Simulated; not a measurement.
{"formula": "PdZr2S4", "space_group": "Fd-3m", "property": "band gap", "method": {"name": "HSE06, without phonons or spin–orbit coupling", "program": "dft", "known_error": "In our tests HSE06 closed several narrow gaps, of up to 0.3 eV, and an optical one of 0.75 eV. A zero can also be false where the real crystal has a lower symmetry."}, "notes": ["The calculation keeps the crystal's symmetry, so it could miss a gap that needs orbitals or charges to order, or atoms to pair."], "caution": "The crystal's structure or ground state is in some doubt; see the notes after the results.", "values": {"band_gap_eV": 0.0}, "structure": {"origin_choice": 2, "cell": {"a": 10.544}, "sites": [["Pd", "8a", 0.125, 0.125, 0.125], ["Zr", "16d", 0.5, 0.5, 0.5], ["S", "32e", 0.2552, 0.2552, 0.2552]], "relaxed_in": "r²SCAN", "starting_structure": "a calculated one from the Alexandria database"}, "ground_state": {"method": "r²SCAN", "program": "dft", "energy_above_hull_meV_per_atom": 49, "band_gap_eV": 0.0, "magnetic_order": "none"}, "notes_on_the_results": {"notes": ["The bands touch, cross or nearly do, so any gap is under 0.05 eV.", "The band edges aren't followed once the gap has closed, so how far the bands overlap or have crossed is unknown.", "The remaining notes are on the crystal's structure and ground state.", "Another structure of this formula, one built by analogy with a form of NiZr₂S₄, in space group Cm, lies 33 meV per atom below the crystal.", "The ground state's bands, in r²SCAN, touch or overlap only slightly, and that functional can close a real gap."]}, "run_times": {"this_property": ["HSE06 single point with band energies, 2 runs (14 atoms, 4×4×4 k-mesh): 27 s (bands at 2 k-points) and 32 s (bands at 3 k-points) on 16 vCPUs.", "HSE06 single point (14 atoms, 4×4×4 k-mesh): 17 s on 16 vCPUs (AMD EPYC).", "Together these used 20 vCPU-minutes."]}}